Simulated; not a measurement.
{"formula": "Sr2FeF7", "space_group": "P2_1/c", "property": "lattice thermal conductivity", "of": {"temperature_K": 300}, "method": {"name": "the phonons' Boltzmann equation with three-phonon, four-phonon and isotope scattering but none by spins, and wave-like tunnelling between branches, on forces from r²SCAN+U", "program": "The DFT code, phono3py 4.13 and FourPhonon 1.3, with our own scripts for the force constants", "known_error": "In our test of r²SCAN near 300 K on 7 crystals with such strongly damped phonons, it was typically a factor of 1.4 from the measured value, and mostly too low. None of those was a metal or a magnet, or held hydrogen."}, "notes": ["The crystal is taken as perfectly ordered, and any mixing of its elements on one kind of site, as in a solid solution, would usually lower the conductivity, and greatly if their masses differ widely.", "The conductivity is a mean over directions, for the perfect lattice as it is at 0 K, whether or not that survives to this temperature.", "The force constants were fitted to the forces in 70 randomly displaced supercells, with Born charges found by perturbation theory with PBEsol+U, on the crystal as relaxed in that, with a U of 3.5 eV on Fe.", "The forces are those of the antiferromagnetic state that was calculated, at 0 K. Heat that the spins carry is left out, and so is their scattering of phonons. That scattering would lower the lattice's part, above all where the spins are disordered. In our test at 300 K, MnF₂, MnO and MnTe, and NiO and Fe₂O₃ with a U, came out at 0.7 to 1.4 times their measured conductivities, but Cr₂O₃ at 3.4 times.", "The strongest bonds set the cubic forces' share, which says little of a loosely held atom.", "The carriers' medians are weighted by the heat that each mode carries, and that of the free path needn't be the product of the other two. These medians follow whichever modes still carry the heat, so more scattering can raise them.", "Branches are counted from the lowest at each wavevector.", "The phonons' mesh has 105 wavevectors, and a listed mode's share of the heat is that of all its equivalent wavevectors together. The modes nearest Γ also stand for the longer waves that the mesh misses, so their shares, and those of the lowest frequencies, depend on the mesh.", "Tunnelling between branches is in the conductivity, and is left out of the shares of the heat and of the medians.", "An element's sites are numbered in the order in which the structure lists them.", "The heat capacity and the diffusivity too are the vibrations' alone.", "Wavevectors q are in the reciprocal axes of the conventional cell.", "The remaining notes are on the crystal's structure and ground state.", "In our tests on five chlorides and bromides, the gap in r²SCAN with a U was up to 1.5 eV too narrow. We have tested no fluoride, whose gap may be several eV too narrow.", "r²SCAN+U can choose the wrong magnetic order, or give one to a crystal that really has none."], "caution": "Some of these results are doubtful; see the notes after them.", "values": {"conductivity_W_per_m_K": 1.6, "conductivity_by_axis_W_per_m_K": {"a": 1.7, "b": 1.6, "c": 1.7}, "isotopically_pure_conductivity_W_per_m_K": 1.6, "conductivity_in_100_nm_grains_W_per_m_K": 1.5, "conductivity_by_axis_within_one_100_nm_grain_W_per_m_K": {"a": 1.5, "b": 1.4, "c": 1.5}, "frequency_below_which_heat_is_carried_in_100_nm_grains_cm-1": {"50%": 53, "90%": 149}, "percent_of_heat_by_the_lowest_three_branches_in_100_nm_grains": 59, "lattice_thermal_diffusivity_mm2_per_s": 0.61, "isochoric_heat_capacity_MJ_per_m3_K": 2.72, "heat_carriers": {"median_free_path_nm": 16, "median_speed_km_per_s": 2.7, "median_lifetime_ps": 4.2, "percent_of_heat_capacity_that_carries_half_the_heat": 0.44}, "frequency_below_which_heat_is_carried_cm-1": {"50%": 48, "90%": 131}, "percent_of_heat_by_frequency_cm-1": {"0 to 25": 3, "25 to 50": 51, "50 to 75": 24, "75 to 100": 7, "100 to 125": 4, "125 to 150": 3, "150 to 175": 1, "175 to 200": 1, "200 to 225": 1, "over 225": 5}, "percent_of_heat_by_branch": {"1": 23, "2": 27, "3": 15, "4": 6, "5": 8, "6": 2, "7 to 120": 20}, "modes_that_carry_the_most_heat": [{"branch": 3, "at": "q = (1/7, 0, 0)", "equivalent_wavevectors": 2, "frequency_cm-1": 42, "speed_km_per_s": 4.5, "lifetime_ps": 8.8, "percent_of_heat": 4.7}, {"branch": 2, "at": "q = (0, 0, 1/5)", "equivalent_wavevectors": 2, "frequency_cm-1": 25, "speed_km_per_s": 3.1, "lifetime_ps": 17, "percent_of_heat": 4.0}, {"branch": 5, "at": "q = (0, 1/3, 1/5)", "equivalent_wavevectors": 4, "frequency_cm-1": 66, "speed_km_per_s": 4.5, "lifetime_ps": 4.1, "percent_of_heat": 3.9}, {"branch": 2, "at": "q = (1/7, 0, 0)", "equivalent_wavevectors": 2, "frequency_cm-1": 27, "speed_km_per_s": 3.0, "lifetime_ps": 16, "percent_of_heat": 3.9}, {"branch": 2, "at": "q = (0, 1/3, 0)", "equivalent_wavevectors": 2, "frequency_cm-1": 28, "speed_km_per_s": 3.0, "lifetime_ps": 12, "percent_of_heat": 3.4}, {"branch": 3, "at": "q = (0, 0, 1/5)", "equivalent_wavevectors": 2, "frequency_cm-1": 41, "speed_km_per_s": 4.7, "lifetime_ps": 6.5, "percent_of_heat": 3.4}, {"branch": 1, "at": "q = (0, 0, 1/5)", "equivalent_wavevectors": 2, "frequency_cm-1": 25, "speed_km_per_s": 3.0, "lifetime_ps": 16, "percent_of_heat": 3.3}, {"branch": 1, "at": "q = (0, 1/3, 0)", "equivalent_wavevectors": 2, "frequency_cm-1": 28, "speed_km_per_s": 2.9, "lifetime_ps": 12, "percent_of_heat": 3.1}], "heat_capacity_weighted_anharmonic_linewidth_percent_of_frequency": 5.6, "cubic_forces_at_classical_thermal_displacements_percent_of_harmonic": 19, "four_phonon_percent_of_heat_carrying_phonons_scattering": 9, "tunnelling_percent_of_conductivity": 37}, "structure": {"cell": {"a": 5.387, "b": 12.084, "c": 8.142, "beta": 90.28}, "sites": [["Sr", "4e", 0.2369, 0.22, 0.4505], ["Sr", "4e", 0.2374, 0.5609, 0.3217], ["Fe", "4e", 0.2803, 0.6248, 0.7825], ["F", "4e", 0.0189, 0.7456, 0.3001], ["F", "4e", 0.0196, 0.6053, 0.594], ["F", "4e", 0.1945, 0.6316, 0.0155], ["F", "4e", 0.2113, 0.0358, 0.283], ["F", "4e", 0.3926, 0.074, 0.6275], ["F", "4e", 0.4833, 0.7337, 0.2927], ["F", "4e", 0.4872, 0.606, 0.5769]], "relaxed_in": "r²SCAN+U (U = 2.5 eV on Fe)", "starting_structure": "a guess, made by putting other elements into another crystal's structure, and relaxing or resizing it with learned potentials"}, "ground_state": {"method": "r²SCAN+U", "program": "dft", "energy_above_hull_meV_per_atom": 10, "magnetic_order": "antiferromagnetic", "kind_of_order_is_decided_in_this_method": false}, "notes_on_the_results": {"notes": ["The conductivity would be 6% higher without four-phonon scattering, and unchanged in the relaxation-time approximation.", "Our own correction for the longest sound waves, which phono3py's mesh samples poorly, gives 14% of the conductivity.", "The grains' walls are taken to scatter every phonon. The conductivity in grains includes 0.61 W/(m K) of tunnelling, which was calculated again with the walls' scattering added to the modes' widths. The values by axis within one grain include tunnelling.", "Tunnelling isn't calculated again for the mean values without four-phonon scattering and with one isotope of each element, but is held at 0.61 W/(m K).", "By the fitted force constants, the lowest optical mode at Γ is 69 cm⁻¹, moving the atoms mostly along a, with 46% of its kinetic energy on Sr (44% on Sr2) and 45% on F (15% on F3); and the lowest mode of the waves that double the cell, at q = (0, 1/2, 0), is 41 cm⁻¹, moving the atoms mostly along a, with 49% of its kinetic energy on Sr (27% on Sr2 and 22% on Sr1), 36% on F and 15% on Fe. A mode can be low because its atoms are heavy, so these shares needn't show which atom is held most loosely.", "At 300 K its phonons are strongly damped. Heat then also shifts their frequencies, which is left out, and can change the value by a third or more.", "A separate calculation of its harmonic spectrum, by frozen waves, found no imaginary mode at its own wavevectors.", "The remaining notes are on the crystal's structure and ground state.", "The magnetic order is undecided, since the lowest states are too close to rank with confidence."]}, "run_times": {"this_property": ["Drawing of randomly displaced supercells: 7 s on 4 vCPUs (AMD EPYC).", "r²SCAN+U single point, 74 runs (spin-polarised): from 20 s (120 atoms, 2 k-points) to 3.7 min (200 atoms, 6 k-points) on 16 vCPUs (Intel Xeon), summing to 87 min.", "PBEsol+U single point, 2 runs (40 atoms, spin-polarised): 32 s (24 k-points) and 94 s (84 k-points) on 16 vCPUs (Intel Xeon).", "PBEsol+U relaxation (40 atoms, 24 k-points, spin-polarised, 5 steps): 44 s on 16 vCPUs (Intel Xeon).", "PBEsol+U single point with band energies, 2 runs (40 atoms, 84 k-points, spin-polarised): 1.9 min (bands at 76 k-points) and 2.1 min (bands at 57 k-points) on 16 vCPUs (Intel Xeon).", "PBEsol+U DFPT permittivity and Born charges with their ground state (40 atoms, 24 k-points, further k-points of its own for the field's response, spin-polarised): 2.9 min on 16 vCPUs (Intel Xeon).", "phono3py and FourPhonon, phonon Boltzmann transport with three-phonon scattering and randomly sampled four-phonon processes, after a fit of force constants to given forces (40 atoms, 105 three-phonon q-points): 18 min on 16 vCPUs (AMD EPYC).", "Together these used 31 vCPU-hours."]}}